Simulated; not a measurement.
{"formula": "Li3MnSb4O12", "space_group": "P1", "property": "relaxed structure and formation energy", "method": {"name": "r²SCAN+U (U = 1.7 eV on Mn)", "program": "dft", "known_error": "On oxides and halides with a U in our tests, it missed measured formation enthalpies by 0.03 eV per atom and volumes by 1% on average. Its competing phases and elements may have used any of our builds. Put on one zero, their energies agreed within 0.13 meV per atom in nine of ten, but about one magnetic run in fifty ended in another state."}, "notes": ["A learned potential took the relaxation's first steps, and DFT finished it. No distortion of lower symmetry was looked for, except any that an order of spins or orbitals brings, so the crystal may be unstable against one.", "The values with spin–orbit coupling rest on a further run, with no atom moved and the spins started along c. All the others leave it out.", "The hull is built from a list of measured and predicted phases of these elements, in the same method. Most of those were relaxed by a learned potential and then loosely by DFT, which in a few left the potential's cell as it was.", "The energies of the metals with a U, and of O₂, F₂ and Cl₂, each have a shift that is fitted to measured formation enthalpies.", "The states at the Fermi level are averaged over about 0.1 eV.", "A label such as Li1 counts that element's sites, in the structure's order.", "The formation energy is relative to bcc Li, Mn's fitted energy, rhombohedral Sb and O₂'s fitted energy.", "Our list of phases has no other structure of this formula, so none was compared.", "The relaxed crystal is itself among the listed phases, one from the Materials Project.", "r²SCAN+U can choose the wrong magnetic order, or give one to a crystal that really has none."], "caution": "Some of these results are doubtful; see the notes after them.", "values": {"formation_energy_eV_per_atom": -1.832, "energy_above_hull_meV_per_atom": 74, "band_gap_eV": 0.0, "states_at_fermi_level_per_eV_per_atom": 0.07, "unenhanced_sommerfeld_coefficient_mJ_per_K2_per_mol_of_atoms": 0.16, "density_g_per_cm3": 5.71, "volume_Å3_per_atom": 10.97, "magnetic_order": "antiferromagnetic", "kind_of_order_is_decided_in_this_method": false, "net_moment_μB_per_formula_unit": 0.0, "formation_energy_with_spin_orbit_eV_per_atom": -1.823, "band_gap_with_spin_orbit_eV": 0.0, "states_at_fermi_level_with_spin_orbit_per_eV_per_atom": 0.07, "dimensions_of_bonding": 3, "is_polar": true, "nearest_neighbours_Å": {"Sb–O": 1.97, "Li–O": 1.99, "Mn–O": 2.06}, "neighbours": {"Li1 and Li2": "6 O (3 at 1.99 to 2.06 and 3 at 2.35 to 2.42 Å) [LiO₆ octahedron, uneven bonds, angles 70 to 115°]", "Li3": "6 O (3 at 2.01 to 2.04 and 3 at 2.30 to 2.32 Å) [LiO₆ octahedron, uneven bonds, angles 72 to 111°]", "Mn": "6 O (3 at 2.06 to 2.08 and 3 at 2.33 to 2.36 Å) [MnO₆ octahedron, uneven bonds, angles 71 to 114°]", "Sb1, Sb2, Sb3 and Sb4": "6 O at 1.97 to 2.09 Å [SbO₆ octahedron, angles 83 to 99°]", "O1, O2, O6, O9, O10 and O11": "2 Sb at 1.97 to 2.05 Å and 2 Li (1 at 1.99 to 2.03 and 1 at 2.31 to 2.42 Å)", "O3, O7 and O8": "2 Sb at 1.99 to 2.09 Å, 1 Li at 2.04 to 2.06 Å and 1 Mn at 2.33 to 2.36 Å", "O4, O5 and O12": "2 Sb at 2.00 to 2.09 Å, 1 Mn at 2.06 to 2.08 Å and 1 Li at 2.30 to 2.36 Å"}, "shortest_distances_of_other_pairs_Å": {"Li–Sb": 2.96, "Mn–Sb": 3.05, "Sb–Sb": 3.71, "Li–Li": 3.72, "Li–Mn": 3.74}, "lowest_mixture_of_other_formulas": [{"formula": "LiSbO3", "space_group": "Pnna", "share_of_atoms": 0.75, "formation_energy_eV_per_atom": -1.942, "structure_is_from": "the Materials Project"}, {"formula": "MnSb2O4", "space_group": "P4_2/mbc", "share_of_atoms": 0.117, "formation_energy_eV_per_atom": -1.671, "structure_is_from": "the Materials Project"}, {"formula": "MnSb2O6", "space_group": "P321", "share_of_atoms": 0.075, "formation_energy_eV_per_atom": -1.791, "structure_is_from": "the Materials Project"}, {"formula": "Mn3O4", "space_group": "I4_1/amd", "share_of_atoms": 0.058, "formation_energy_eV_per_atom": -2.061}], "energy_above_that_mixture_meV_per_atom": 74}, "structure": {"cell": {"a": 5.237, "b": 5.516, "c": 7.617, "alpha": 85.92, "beta": 89.97, "gamma": 89.97}, "sites": [["Li", "1a", 0, 0, 0], ["Li", "1a", 0.0006, 0.0048, 0.4985], ["Li", "1a", 0.4971, 0.5169, 0.0035], ["Mn", "1a", 0.498, 0.506, 0.495], ["Sb", "1a", 0.4991, 0.9506, 0.2115], ["Sb", "1a", 0.5011, 0.9396, 0.7221], ["Sb", "1a", 0.9965, 0.4414, 0.2109], ["Sb", "1a", 0.9986, 0.4364, 0.7245], ["O", "1a", 0.1331, 0.4185, 0.9666], ["O", "1a", 0.1776, 0.1203, 0.2712], ["O", "1a", 0.1991, 0.7335, 0.6407], ["O", "1a", 0.3014, 0.2365, 0.6439], ["O", "1a", 0.3174, 0.6213, 0.2635], ["O", "1a", 0.3663, 0.9184, 0.9657], ["O", "1a", 0.6233, 0.9138, 0.4632], ["O", "1a", 0.6704, 0.6062, 0.7673], ["O", "1a", 0.6902, 0.2506, 0.1392], ["O", "1a", 0.8006, 0.7439, 0.1388], ["O", "1a", 0.8263, 0.1083, 0.7711], ["O", "1a", 0.8788, 0.4152, 0.4641]], "relaxed_in": "r²SCAN+U (U = 1.7 eV on Mn)", "before_relaxation": {"source": "a calculated one from the Alexandria database", "space_group": "P1", "cell": {"a": 5.307, "b": 5.582, "c": 7.715, "alpha": 86.04, "beta": 89.97, "gamma": 89.96}, "sites": [["Li", "1a", 0, 0, 0], ["Li", "1a", 0, 0.0036, 0.498], ["Li", "1a", 0.4969, 0.5137, 0.0022], ["Mn", "1a", 0.4982, 0.5054, 0.4947], ["Sb", "1a", 0.4992, 0.9451, 0.2094], ["Sb", "1a", 0.5011, 0.936, 0.7199], ["Sb", "1a", 0.9964, 0.4362, 0.209], ["Sb", "1a", 0.9985, 0.432, 0.7219], ["O", "1a", 0.1323, 0.4106, 0.9641], ["O", "1a", 0.1758, 0.1132, 0.2675], ["O", "1a", 0.1999, 0.728, 0.6373], ["O", "1a", 0.3005, 0.2313, 0.6398], ["O", "1a", 0.3195, 0.6137, 0.2603], ["O", "1a", 0.3671, 0.911, 0.9634], ["O", "1a", 0.6228, 0.9067, 0.4611], ["O", "1a", 0.6692, 0.6007, 0.7633], ["O", "1a", 0.6918, 0.2435, 0.1354], ["O", "1a", 0.7999, 0.7374, 0.1355], ["O", "1a", 0.8279, 0.1026, 0.7671], ["O", "1a", 0.8781, 0.4075, 0.4619]]}}, "notes_on_the_results": {"notes": ["Through its 6 O, Li1 shares a face with 1 Sb, edges with 3 Sb, and corners with 6 Li (Li–O–Li 118 to 122°) and 3 Sb. Through its 6 O, Li2 shares a face with 1 Sb, edges with 3 Sb, and corners with 2 Li (Li–O–Li 118 to 120°), 4 Mn and 3 Sb. Through its 6 O, Li3 shares a face with 1 Sb, edges with 3 Sb, and corners with 4 Li (Li–O–Li 119 to 122°), 2 Mn and 3 Sb. Through its 6 O, Mn shares a face with 1 Sb, edges with 3 Sb, and corners with 6 Li and 3 Sb. Through its 6 O, each Sb shares faces with 0 to 1 Li and 0 to 1 Mn, edges with 1 to 3 Li and 0 to 2 Mn, and corners with 1 to 3 Li, 0 to 2 Mn and 6 Sb (Sb–O–Sb 138 to 144°).", "The magnetic order is undecided, since the lowest states are too close to rank with confidence.", "Occupations of the d shells' natural orbitals, out of 1 for each spin, with U = 1.7 eV on Mn: Mn, majority 1.00 × 2, 0.99 × 3 and minority 0.09 × 2, 0.04, 0.03 × 2.", "The electrons with a U may settle in several states, and this is the lowest that a search found in this cell.", "Its Fermi level lies about 1.5 eV above a gap of about 0.8 eV, with 2 electrons between them for every 40 atoms.", "The crystal comes out as a metal with its U, which suits insulators: a U favours moments, and an order of charges or orbitals that would open a gap can be missed."]}, "run_times": {"relaxation_and_ground_state": ["The learned potential PET-OMat, first guess at the structure, which DFT may not use (20 atoms): 10 s on 4 vCPUs (AMD EPYC).", "r²SCAN+U single point, 18 runs (spin-polarised): from 13 s (40 atoms, 12 k-points, light settings) to 3.5 min (40 atoms, 245 k-points) on 16 vCPUs (Intel Xeon), summing to 14 min.", "r²SCAN+U search for the lowest filling of the orbitals (20 atoms, 12 k-points, spin-polarised, light settings): 35 s on 4 vCPUs (Intel Xeon).", "r²SCAN+U search for the lowest filling of the orbitals (40 atoms, 8 k-points, spin-polarised, light settings): 13 s on 16 vCPUs (Intel Xeon).", "r²SCAN+U relaxation (20 atoms, 192 k-points, spin-polarised, 5 steps): 90 s on 16 vCPUs (Intel Xeon).", "r²SCAN+U single point with band energies (40 atoms, 245 k-points, bands at 340 k-points, spin-polarised): 7.6 min on 16 vCPUs (Intel Xeon).", "r²SCAN+U single point with density of states (40 atoms, 48 k-points, 384-point k-mesh for the density of states, spin-polarised): 3.2 min on 16 vCPUs (Intel Xeon).", "r²SCAN+U+SOC single point with density of states (40 atoms, 48 k-points, 384-point k-mesh for the density of states): 8.3 min on 16 vCPUs (Intel Xeon).", "Together these used 9.3 vCPU-hours."]}}